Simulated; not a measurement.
{"formula": "LuCuS2", "space_group": "P3m1", "property": "electric field gradients and quadrupole couplings", "method": {"name": "r²SCAN", "program": "dft", "known_error": "In our tests on 74 crystals, 83 quadrupole couplings of various elements lay typically 10% from the measured ones, and within 25% four times in five, though small ones can be far off."}, "notes": ["The gradients are for atoms at rest. Vzz is the tensor's principal value of largest size. A coupling is the size of eQVzz/h, for the isotope's tabulated quadrupole moment Q (Stone, IAEA, INDC(NDS)-0833, 2021). A site's number counts its element's sites in the structure's order.", "Spin–orbit coupling is left out, which can move the gradients at and beside Lu. In our tests it moved some heavy elements' by next to nothing, and Bi's in Bi₂Se₃ by over half.", "The remaining notes are on the crystal's structure and ground state.", "r²SCAN puts Cu's and Ag's filled d levels too high, so such a compound's gap is typically 0.6 to 1.1 eV too narrow, and can close."], "values": {"sites": {"Lu": {"Vzz_1e21_V_per_m2": 3.46, "asymmetry": 0.0, "isotope": "175Lu", "quadrupole_coupling_size_MHz": 292, "highest_NQR_line_MHz": 62.6}, "Cu": {"Vzz_1e21_V_per_m2": -1.6, "asymmetry": 0.0, "Vzz_axis": "along c (towards a neighbouring S)", "isotope": "63Cu", "quadrupole_coupling_size_MHz": 8.54, "highest_NQR_line_MHz": 4.27}, "S1": {"Vzz_1e21_V_per_m2": 3.74, "asymmetry": 0.0, "isotope": "33S", "quadrupole_coupling_size_MHz": 6.28, "highest_NQR_line_MHz": 3.14}, "S2": {"Vzz_1e21_V_per_m2": -4.78, "asymmetry": 0.0, "isotope": "33S", "quadrupole_coupling_size_MHz": 8.02, "highest_NQR_line_MHz": 4.01}}}, "structure": {"cell": {"a": 3.839, "c": 6.069}, "sites": [["Lu", "1a", 0, 0, 0], ["Cu", "1b", "1/3", "2/3", 0.3935], ["S", "1b", "1/3", "2/3", 0.7696], ["S", "1c", "2/3", "1/3", 0.267]], "relaxed_in": "r²SCAN", "starting_structure": "a calculated one from the Materials Project"}, "ground_state": {"method": "r²SCAN", "program": "dft", "energy_above_hull_meV_per_atom": 0, "magnetic_order": "none"}, "notes_on_the_results": {"notes": ["By Löwdin's projections, Cu's d orbitals hold 9.78 electrons, and dxy + dx²−y² − (dxz + dyz)/2 − dz² is +0.01, with z along the axis of Vzz. These counts move charge from anions to cations, so they compare only between sites with like neighbours, and to about 0.03 electron. A positive imbalance makes Vzz more positive, but uneven p orbitals, which aren't counted, often outweigh it."]}, "run_times": {"this_property": ["r²SCAN single point with electric field gradients (4 atoms, 576 k-points): 10 s on 4 vCPUs (Intel Xeon).", "r²SCAN single point (4 atoms, 576 k-points): 9 s on 4 vCPUs (AMD EPYC).", "Together these used 76 vCPU-seconds."]}}